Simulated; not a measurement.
{"material": "amorphous Ga₂Zr₂O₇ on 4H-SiC", "family": "amorphous insulators on GaN and silicon carbide", "design": {"channel": "4H-SiC", "host": "Zr", "guest": "Ga", "share": 0.5, "nitrogen": 0}, "what": "one cell of amorphous Ga₂Zr₂O₇", "formula": "Ga20Zr20O70", "method": "Quenched from the melt with the learned potential PET-MAD, which also gave the vibrations, and relaxed with its cell in r²SCAN (our DFT code). The gap with vibrations is from one snapshot, so its difference from the gap at rest is noisy. A gap is at Γ. It passes over one filled level for every 20 anions, and up to as many empty ones that are spread over fewer than ten atoms. The optical permittivity is from r²SCAN in VASP.", "check_against_measurements": {"summary": "Barriers for holes were compared with 18 photoemission values from three groups, mostly of simple oxides on GaN. A change of insulator within one group's values was 0.63 eV off, against 1.03 eV for predicting no change, but among the metal oxides alone it was hardly better than predicting no change. Barriers for electrons failed the same check (1.6 eV off, no better than no change), and oxynitrides, the interface's own dipole and the other properties are unchecked.", "properties": {"barrier for holes": {"bar": "missed, with an error in a change of 0.63 eV, where 0.5 was allowed and predicting no change gives 1.03", "least_change_taken_as_resolved": "0.65 eV"}}, "failed": {"barrier for electrons": "an error in a change of 1.63 eV, against a bar of 0.50 and 1.60 for predicting no change"}}, "known_limit": "Against 12 measured cases on GaN and SiC, ten of this method's conduction edges were within about 0.8 eV, as often high as low. MgO's was about 3 eV too low, and that of an oxide of Al and Ti 1.5 eV too high. So a change in the barrier for electrons between insulators was no better than predicting none.", "caveats": ["By our own rule, a cell is partly crystallised if its cations' strongest Bragg peak is over half a perfect crystal's. Glassy ones have 0.15 to 0.4 of it, and some lie between.", "The hybrid's gaps of these glasses can miss those of real films by about 2 eV either way. Silica's is 9.9 eV against a measured 8.9 (Afanas'ev and Stesmans, 2000), and MgO's barriers on GaN are 2.3 eV for holes and 0.1 for electrons, against a measured 1.2 and 2.8 (Supardan and colleagues, 2019)."], "quench_ps": 14.1, "partly_crystallised": false, "density_g_cm3": 4.923, "optical_permittivity_zz": 3.807, "gap_ev": {"r2scan": 3.881, "hse06": 4.982, "dielectric_dependent_pbe0": 5.853, "dielectric_dependent_pbe0_with_vibrations": 5.723}, "cations": {"Ga": {"anions_around": 4.3, "median_bond_angstrom": 1.871}, "Zr": {"anions_around": 6.5, "median_bond_angstrom": 2.138}}, "largest_force_left_ev_angstrom": 0.041, "structure_from_learned_potential": {"lattice_angstrom": [[11.382, 0.0, 0.0], [0.0, 11.382, 0.0], [0.0, 0.0, 11.382]], "sites_fractional": [["O", 0.0673, 0.3002, 0.4826], ["Zr", 0.8384, 0.0164, 0.6578], ["O", 0.4351, 0.8305, 0.2457], ["O", 0.8953, 0.4377, 0.1079], ["O", 0.0783, 0.5345, 0.5659], ["Zr", 0.6745, 0.2008, 0.1247], ["Zr", 0.6731, 0.4215, 0.6356], ["Zr", 0.8567, 0.7653, 0.9615], ["Zr", 0.5738, 0.31, 0.8837], ["O", 0.4453, 0.4297, 0.1978], ["Ga", 0.975, 0.2934, 0.0823], ["O", 0.6544, 0.5787, 0.7333], ["O", 0.1079, 0.728, 0.6937], ["O", 0.8858, 0.4179, 0.3766], ["O", 0.4864, 0.0862, 0.5415], ["O", 0.5221, 0.6518, 0.0539], ["Ga", 0.5209, 0.9665, 0.2134], ["O", 0.8449, 0.1915, 0.056], ["O", 0.7605, 0.0841, 0.4829], ["O", 0.3046, 0.2053, 0.3687], ["Ga", 0.8652, 0.7586, 0.2702], ["Ga", 0.8079, 0.4868, 0.9745], ["Ga", 0.7349, 0.917, 0.4042], ["O", 0.2332, 0.0596, 0.9733], ["O", 0.2563, 0.4567, 0.3721], ["O", 0.5029, 0.2507, 0.0647], ["O", 0.955, 0.1635, 0.3431], ["Ga", 0.608, 0.1442, 0.4405], ["O", 0.7878, 0.8684, 0.5501], ["O", 0.736, 0.6313, 0.9514], ["Zr", 0.9113, 0.2814, 0.7806], ["Ga", 0.3409, 0.0775, 0.4681], ["O", 0.3169, 0.9284, 0.4074], ["O", 0.6671, 0.2914, 0.5046], ["O", 0.0122, 0.951, 0.6598], ["Zr", 0.6121, 0.9846, 0.9265], ["O", 0.5953, 0.9869, 0.3605], ["Ga", 0.8895, 0.0496, 0.9733], ["O", 0.6742, 0.0174, 0.7303], ["O", 0.2205, 0.869, 0.1209], ["Ga", 0.2297, 0.5218, 0.5134], ["O", 0.8389, 0.8317, 0.7661], ["O", 0.2211, 0.1036, 0.5702], ["O", 0.2226, 0.9074, 0.7914], ["Zr", 0.2799, 0.7324, 0.7297], ["Ga", 0.5588, 0.4978, 0.1007], ["Ga", 0.1185, 0.9521, 0.027], ["Ga", 0.3432, 0.9456, 0.9036], ["O", 0.1384, 0.0436, 0.2938], ["O", 0.8852, 0.6315, 0.6554], ["O", 0.639, 0.0297, 0.1239], ["Zr", 0.8515, 0.2565, 0.4663], ["O", 0.3847, 0.0629, 0.2017], ["Ga", 0.2709, 0.9564, 0.2507], ["Zr", 0.7344, 0.729, 0.6558], ["O", 0.4253, 0.6154, 0.7439], ["O", 0.9058, 0.7447, 0.121], ["O", 0.6002, 0.8087, 0.7959], ["O", 0.4781, 0.6226, 0.3775], ["O", 0.2989, 0.6343, 0.1814], ["O", 0.7752, 0.9287, 0.9747], ["O", 0.4689, 0.919, 0.0206], ["O", 0.7076, 0.7662, 0.3215], ["Zr", 0.0334, 0.5575, 0.754], ["Ga", 0.1851, 0.2027, 0.9055], ["O", 0.9866, 0.6807, 0.8783], ["O", 0.4877, 0.4712, 0.9227], ["O", 0.7594, 0.271, 0.2621], ["O", 0.5149, 0.3613, 0.7208], ["O", 0.8751, 0.918, 0.3129], ["Zr", 0.3546, 0.4493, 0.7844], ["O", 0.3037, 0.3036, 0.8691], ["Ga", 0.9774, 0.0261, 0.2627], ["Zr", 0.5494, 0.6506, 0.8659], ["O", 0.8489, 0.394, 0.6044], ["O", 0.0366, 0.2587, 0.9388], ["Zr", 0.4142, 0.778, 0.4615], ["O", 0.1304, 0.1562, 0.7595], ["O", 0.4576, 0.0137, 0.811], ["O", 0.2993, 0.6657, 0.5391], ["O", 0.0062, 0.9078, 0.9194], ["Zr", 0.1264, 0.2283, 0.3332], ["O", 0.3709, 0.8585, 0.6269], ["O", 0.6466, 0.154, 0.9312], ["Ga", 0.0067, 0.8262, 0.7706], ["O", 0.6748, 0.5281, 0.231], ["Zr", 0.9158, 0.55, 0.4952], ["O", 0.1055, 0.2907, 0.1766], ["O", 0.3523, 0.7661, 0.9043], ["O", 0.289, 0.401, 0.6174], ["O", 0.7272, 0.3306, 0.7895], ["O", 0.2122, 0.5581, 0.796], ["Zr", 0.376, 0.7529, 0.0912], ["Ga", 0.8005, 0.4248, 0.2415], ["Zr", 0.4118, 0.2452, 0.2147], ["Ga", 0.6417, 0.6235, 0.3634], ["O", 0.5699, 0.7993, 0.5472], ["Ga", 0.1568, 0.0131, 0.6896], ["O", 0.5517, 0.207, 0.2956], ["O", 0.0603, 0.3711, 0.7281], ["O", 0.9348, 0.665, 0.3741], ["O", 0.8795, 0.1058, 0.8228], ["O", 0.9118, 0.1813, 0.6214], ["Zr", 0.1625, 0.277, 0.6244], ["Ga", 0.3631, 0.5373, 0.288], ["O", 0.91, 0.4536, 0.858], ["O", 0.9967, 0.0299, 0.102], ["Zr", 0.5269, 0.9464, 0.6605], ["O", 0.6749, 0.3954, 0.0262], ["O", 0.7132, 0.5746, 0.5042]]}, "structure_after_r2scan": {"lattice_angstrom": [[11.529, -0.132, -0.206], [-0.132, 11.345, 0.225], [-0.206, 0.225, 11.199]], "sites_fractional": [["O", 0.083, 0.3094, 0.4912], ["Zr", 0.8349, 0.015, 0.652], ["O", 0.4329, 0.8154, 0.2572], ["O", 0.9001, 0.4375, 0.1048], ["O", 0.0841, 0.5417, 0.5639], ["Zr", 0.6752, 0.1961, 0.1314], ["Zr", 0.6737, 0.4198, 0.63], ["Zr", 0.8617, 0.7657, 0.9598], ["Zr", 0.5822, 0.3048, 0.8824], ["O", 0.4476, 0.4214, 0.1989], ["Ga", 0.9783, 0.2955, 0.0855], ["O", 0.6573, 0.5833, 0.728], ["O", 0.1088, 0.7305, 0.6963], ["O", 0.8925, 0.4254, 0.369], ["O", 0.4853, 0.0855, 0.5487], ["O", 0.5167, 0.6501, 0.0496], ["Ga", 0.509, 0.9586, 0.215], ["O", 0.8483, 0.1861, 0.0764], ["O", 0.7557, 0.0871, 0.4687], ["O", 0.3149, 0.2058, 0.3645], ["Ga", 0.8618, 0.7724, 0.2688], ["Ga", 0.8117, 0.4819, 0.9662], ["Ga", 0.73, 0.9255, 0.3925], ["O", 0.2288, 0.0552, 0.9733], ["O", 0.253, 0.45, 0.3709], ["O", 0.5061, 0.2439, 0.0588], ["O", 0.962, 0.1756, 0.3458], ["Ga", 0.6025, 0.1409, 0.446], ["O", 0.7927, 0.8709, 0.5376], ["O", 0.7401, 0.6258, 0.954], ["Zr", 0.9127, 0.2797, 0.7713], ["Ga", 0.34, 0.0763, 0.474], ["O", 0.3181, 0.9296, 0.4095], ["O", 0.6619, 0.2907, 0.5055], ["O", 0.0048, 0.9489, 0.6524], ["Zr", 0.6098, 0.9773, 0.9455], ["O", 0.5788, 0.9738, 0.3704], ["Ga", 0.8836, 0.0568, 0.98], ["O", 0.6771, 0.0174, 0.7183], ["O", 0.2151, 0.8634, 0.1343], ["Ga", 0.2291, 0.5271, 0.5065], ["O", 0.834, 0.8239, 0.7607], ["O", 0.223, 0.1157, 0.5694], ["O", 0.2289, 0.9198, 0.7746], ["Zr", 0.279, 0.7416, 0.7334], ["Ga", 0.5563, 0.4924, 0.0958], ["Ga", 0.1155, 0.9416, 0.0284], ["Ga", 0.3382, 0.9528, 0.9039], ["O", 0.1362, 0.0527, 0.3011], ["O", 0.8935, 0.6286, 0.6498], ["O", 0.6383, 0.0222, 0.1362], ["Zr", 0.8465, 0.2614, 0.4566], ["O", 0.3784, 0.0578, 0.1991], ["Ga", 0.2575, 0.9622, 0.2562], ["Zr", 0.7446, 0.7212, 0.6338], ["O", 0.4253, 0.6284, 0.7595], ["O", 0.9085, 0.7439, 0.1241], ["O", 0.5881, 0.8215, 0.8297], ["O", 0.4819, 0.6127, 0.3802], ["O", 0.2978, 0.6157, 0.1725], ["O", 0.7784, 0.9271, 0.9797], ["O", 0.4643, 0.9171, 0.0358], ["O", 0.705, 0.7692, 0.3129], ["Zr", 0.0393, 0.5568, 0.7578], ["Ga", 0.1731, 0.1973, 0.9049], ["O", 0.9812, 0.6724, 0.8781], ["O", 0.4938, 0.4621, 0.9276], ["O", 0.7577, 0.2761, 0.2694], ["O", 0.5169, 0.3678, 0.7215], ["O", 0.8648, 0.9343, 0.2984], ["Zr", 0.3585, 0.4567, 0.7888], ["O", 0.2842, 0.3004, 0.845], ["Ga", 0.9773, 0.0421, 0.2607], ["Zr", 0.5663, 0.6503, 0.8674], ["O", 0.848, 0.3931, 0.5983], ["O", 0.0312, 0.2531, 0.942], ["Zr", 0.4237, 0.7777, 0.4582], ["O", 0.1122, 0.1536, 0.7574], ["O", 0.462, 0.0186, 0.8205], ["O", 0.3024, 0.6692, 0.53], ["O", 0.0098, 0.8952, 0.9148], ["Zr", 0.1374, 0.241, 0.3433], ["O", 0.3764, 0.8562, 0.6243], ["O", 0.6546, 0.1484, 0.9376], ["Ga", 0.0028, 0.8204, 0.7652], ["O", 0.6749, 0.5277, 0.2244], ["Zr", 0.924, 0.5519, 0.4907], ["O", 0.1106, 0.2964, 0.179], ["O", 0.323, 0.7806, 0.9153], ["O", 0.2962, 0.4166, 0.6197], ["O", 0.7299, 0.3279, 0.7866], ["O", 0.2167, 0.5593, 0.8018], ["Zr", 0.3696, 0.748, 0.095], ["Ga", 0.8017, 0.4296, 0.2325], ["Zr", 0.4143, 0.2367, 0.2087], ["Ga", 0.6404, 0.6224, 0.3527], ["O", 0.5746, 0.7922, 0.563], ["Ga", 0.1449, 0.0194, 0.6795], ["O", 0.5562, 0.197, 0.2912], ["O", 0.061, 0.3733, 0.7276], ["O", 0.9356, 0.6835, 0.3806], ["O", 0.8784, 0.1048, 0.8234], ["O", 0.905, 0.1799, 0.6141], ["Zr", 0.1755, 0.2852, 0.6397], ["Ga", 0.3672, 0.5254, 0.2886], ["O", 0.9118, 0.4479, 0.8539], ["O", 0.0014, 0.0247, 0.0985], ["Zr", 0.5265, 0.9417, 0.6738], ["O", 0.6814, 0.3887, 0.0276], ["O", 0.7179, 0.5754, 0.4973]]}, "run_times": ["r²SCAN and HSE06 on the channel's crystal in our DFT code (8 atoms): 8 s on 16 vCPUs (Intel Xeon).", "melt, quench and vibrations of the glass with PET-MAD, 6 runs (110 atoms): 1,661 to 1,994 s each on 4 vCPUs (AMD EPYC).", "r²SCAN relaxation of the glass in our DFT code, 6 runs (110 atoms): 145 to 671 s each on 16 vCPUs (AMD EPYC, Intel Xeon).", "levels of the glass in our DFT code, once with HSE06 and twice with dielectric-dependent PBE0, 6 runs (110 atoms): 253 to 833 s each on 16 vCPUs (AMD EPYC, Intel Xeon).", "melt and quench of the insulator on the channel with PET-MAD, 10 runs (279 atoms): 617 to 3,251 s each on 16 vCPUs (AMD EPYC, Intel Xeon).", "r²SCAN relaxation of the stack in our DFT code, 10 runs (375 atoms): 192 to 665 s each on 16 vCPUs (AMD EPYC, Intel Xeon)."]}